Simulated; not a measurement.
{"formula": "CsAsS2", "space_group": "C2/c", "property": "relaxed structure and formation energy", "method": {"name": "r²SCAN+rVV10", "program": "dft"}, "notes": ["A learned potential took the relaxation's first steps, and DFT finished it. No distortion of lower symmetry was looked for, except any that an order of spins or orbitals brings, so the crystal may be unstable against one.", "The hull is built from a list of measured and predicted phases of these elements, in the same method. Most of those were relaxed by a learned potential and then loosely by DFT, which in a few left the potential's cell as it was.", "The formation energy is relative to bcc Cs, grey As and orthorhombic S₈.", "The gap in r²SCAN+rVV10 is typically 20 to 30% too narrow, by our tests."], "structure": {"cell": {"a": 8.414, "b": 10.986, "c": 6.464, "beta": 115.41}, "sites": [["Cs", "4e", 0, 0.1662, 0.25], ["As", "4e", 0, 0.5607, 0.25], ["S", "8f", 0.1928, 0.4399, 0.1944]], "relaxed_in": "r²SCAN+rVV10", "before_relaxation": {"source": "a calculated one, made by putting other elements into a structure from the Materials Project or the Crystallography Open Database and relaxing it with the learned potential PET-OMat", "space_group": "C2/c", "cell": {"a": 9.012, "b": 11.045, "c": 6.611, "beta": 117.76}, "sites": [["Cs", "4e", 0, 0.1593, 0.25], ["As", "4e", 0, 0.5601, 0.25], ["S", "8f", 0.1841, 0.4399, 0.1995]]}}, "values": {"formation_energy_eV_per_atom": -0.757, "energy_above_hull_meV_per_atom": 65, "cohesive_energy_eV_per_atom": 3.26, "band_gap_eV": 2.06, "gap_is_direct": false, "least_direct_gap_eV": 2.1, "density_g_per_cm3": 3.35, "volume_Å3_per_atom": 33.73, "magnetic_order": "none", "dimensions_of_bonding": 3, "is_polar": false, "nearest_neighbours_Å": {"As–S": 2.24, "Cs–S": 3.49}, "neighbours": {"Cs": "6 S (2 at 3.49, 2 at 3.51 and 2 at 3.60 Å)", "As": "4 S (2 at 2.24 and 2 at 2.62 Å, the nearest two 107° apart)", "S": "2 As at 2.24 and 2.62 Å (92° apart) and 3 Cs (1 at 3.49, 1 at 3.51 and 1 at 3.60 Å)"}, "lowest_mixture_of_other_formulas": [{"formula": "CsAs2S3", "space_group": "Pnma", "share_of_atoms": 0.6, "formation_energy_eV_per_atom": -0.612, "structure_is_by_analogy": true}, {"formula": "Cs3AsS4", "space_group": "Pnma", "share_of_atoms": 0.4, "formation_energy_eV_per_atom": -1.112, "structure_is_from": "Alexandria"}], "energy_above_that_mixture_meV_per_atom": 55}, "notes_on_the_results": {"notes": ["Through its 4 S, As shares edges with 2 As. That count leaves out Cs.", "The crystal lies 65 meV per atom above another structure of this formula, one built by analogy with a form of CsAsSe₂, in space group P2_1/c. That structure has a formation energy of −0.822 eV per atom and 30.5 Å³ per atom, and is listed with 32 atoms in its primitive cell. On its own mesh of k-points, that structure's gap is 2.3 eV in r²SCAN+rVV10.", "No moments survive from a start with parallel spins.", "The band gap is indirect, from a point near k = (0.19, 0.01, −0.2) to a point near k = (0.04, 1, −0.19). The least direct gap lies at a point near k = (0.06, 1, −0.14). Here k is in the reciprocal axes of the conventional cell."], "on_the_method": {"known_error": "On compounds with a large volume per atom in our tests, it missed measured formation enthalpies by 0.06 eV per atom and volumes by 1.7% on average. Its competing phases and elements may have used any of our builds. Put on one zero, their energies agreed within 0.13 meV per atom in nine of ten, but about one magnetic run in fifty ended in another state."}}, "run_times": {"relaxation_and_ground_state": ["The learned potential PET-MAD, first guess at the structure, which DFT may not use (8 atoms): 13 s on 4 vCPUs (AMD EPYC).", "r²SCAN+rVV10 single point, 2 runs (8 atoms): 8 s (144 k-points) and 10 s (36 k-points, spin-polarised) on 4 vCPUs (Intel Xeon 6975P-C).", "r²SCAN+rVV10 relaxation (8 atoms, 36 k-points, 9 steps): 14 s on 4 vCPUs (Intel Xeon 6975P-C).", "r²SCAN+rVV10 single point with band energies, 3 runs (8 atoms, 36 k-points): from 8 s (bands at 55 k-points) to 21 s (bands at 62 k-points) on 4 vCPUs, summing to 47 s.", "Together these used 6.1 vCPU-minutes."]}}